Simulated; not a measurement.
{"formula": "Pr2O2(CO3)", "space_group": "Cmcm", "property": "band gap", "method": {"name": "HSE06, without phonons or spin–orbit coupling", "program": "our DFT code", "known_error": "In our tests on crystals other than halides to which it gave 4 to 6 eV, HSE06 missed 14 measured band gaps by 0.4 eV on average, nearly always too narrow, and 28 edges of absorption by as much, either way."}, "notes": ["HSE06's band edges were sought on its k-mesh, at points where the ground state's bands lie at or near their edges, and where its own levels pointed to a narrower gap. So a place that symmetry doesn't fix is usually taken from those bands, and is only rough.", "Real 4f levels can lie within the gap, and absorb light below it.", "Coordinates of k are in the reciprocal axes of the conventional cell.", "The remaining notes are on the crystal's structure and ground state.", "Pr is calculated as trivalent, with its 4f electrons held in the core, so their moment and levels are left out. Its PAW file is pslibrary's, regenerated with an added f projector that was set by agreement with VASP.", "Pr's filled 4f level can really lie above the anions' bands, and narrow the gap greatly. Pr₂O₃'s measured optical gap is 3.9 eV (quoted by Boust et al., arXiv:2110.00400), while in our test HSE06 gave 5.3 with Pr's 4f shell frozen."], "structure": {"cell": {"a": 3.968, "b": 7.125, "c": 15.832}, "sites": [["Pr", "8f", 0, 0.1645, 0.0953], ["C", "4c", 0, 0.4284, 0.25], ["O", "4c", 0, 0.2497, 0.25], ["O", "8f", 0, 0.1646, 0.558], ["O", "8f", 0, 0.4856, 0.6783]], "relaxed_in": "r²SCAN", "starting_structure": "a guess, made by putting other elements into another crystal's structure, and relaxing or resizing it with learned potentials"}, "values": {"band_gap_eV": 5.46, "gap_type": "direct", "valence_top_at": "near k = (0.31, 1, 0)", "conduction_bottom_at": "near k = (0.31, 1, 0)", "least_direct_gap_eV": 5.46}, "ground_state": {"method": "r²SCAN", "program": "our DFT code", "energy_above_hull_meV_per_atom": 0, "band_gap_eV": 4.34, "magnetic_order_without_4f_moments": "none"}, "run_times": {"this_property": ["Our DFT code, HSE06 single point with band energies (16 atoms, 30 k-points, bands at 6 k-points): 61 s on 16 vCPUs (AMD EPYC)."]}}